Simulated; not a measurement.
{"property": "how strain changes a hop's barrier", "host": "bixbyite Sc2O3", "formula": "Sc2O3", "defect": "B on a site of Sc paired with a vacancy of Sc", "symbol": "B_Sc–v_Sc", "method": "Plane-wave PAW DFT, in a supercell of 160 sites with one k-point away from Γ, Gaussian smearing of 0.01 eV and no symmetry, at 0 K and without vibrations, dispersion or spin–orbit coupling. The starts are the lowest form and the highest saddle of the lowest path for long-range travel that a search with elastic bands had found in r²SCAN, without strain and with an older build. That path keeps the vacancy within 4.8 Å of the guest. r²SCAN relaxed the atoms to 0.005 eV/Å without strain, and to 0.01 at each strain of the series. The saddle, to twice those forces, came from a minimum-mode search that tested its curvature and order once but not its ends, and was mostly followed by relaxations across that mode and our own Newton steps along it. HSE06 and PBEsol each moved the atoms again, without strain. Each method has its own lattice and elastic constants, and its cutoff's middle is 570 eV in r²SCAN, 510 eV in HSE06 and 510 eV in PBEsol. Each relaxed cell was searched for lower electronic states. A strained one starts from the unstrained structure and magnetic order, so another form may come lower under strain. Dipoles come from the stress less the perfect supercell's, averaged over the defect's own symmetry. Charged formation energies have Kumagai and Oba's correction, with r²SCAN's static permittivity and its slope in the strain. Their dipoles take the band edge's own slope, in place of the program's estimated offset. A barrier is a plain difference of energies.", "known_error": "This kind missed its check against measurements. The main methods missed five measured migration volumes, all small, by 93% of their mean size on average. Only one was in a host with a gap, germanium, where r²SCAN has the right sign but over twice the size. No saddle's anisotropy was checked. A migration volume can depend on the supercell's size, mostly in oxides and Ge. In r²SCAN a larger supercell changed 13 of 77 migration volumes by over 10% and 0.5 Å³, with a median of 19% among those. Ten of them were among the 32 in oxides, and two among the five in Ge.", "definitions": "Strain and stress are positive in tension. The conventional cell's a lies along x and its b in the plane of x and y, and tensors are listed as xx, yy, zz, yz, xz and xy. The elastic dipole is minus the formation energy's slope in the strain, with the atoms' chemical potentials fixed. The relaxation volume is that energy's slope in the pressure, where 1 Å³ is 6.24 meV/GPa. It's the crystal's change of volume at a fixed number of sites. An atom's listed neighbours are only its nearest, and may leave out bonds that are over about a tenth longer. So these volumes and the series leave out the new site that a vacancy's atom may take elsewhere, which its formation volume and enthalpy would include. A charged defect's values depend on where its electrons go, and have the Fermi level tied to the valence band's top unless they name the conduction band. Where a strain splits either edge, dipoles and slopes take its mean. The barrier is the saddle's energy over the lowest form's, which needn't lie beside it, and leaves out the defect's formation. The migration dipole is the saddle's less the mean over the lowest form's orientations, and a positive migration volume means that pressure raises the barrier. Under biaxial strain the crystal is a film on the named plane with a free face, and under uniaxial stress a bar along the named direction with free sides, both by linear elasticity. Slopes are for the printed orientation under each equivalent plane or direction. The series takes at each sign the one that lowers the energy most, as if the defect could turn, and does so for the form and the saddle separately, so it gives the easiest copy of this hop, which needn't be enough for long-range travel. The barrier's slopes hold only while a strain splits the lowest form's orientations by less than kT.", "notes": ["Another form lay within 0.15 eV of the lowest, and could fall below it under strain.", "This charge needn't be the stable one at a given Fermi level.", "The series changes the barrier by more than the margin at which the search met another saddle on this path. No such rival was strained, so at the larger strains this needn't be the barrier to travel."], "host_crystal": {"space_group": "Ia-3", "a_b_c_Å": {"r²SCAN": [9.834, 9.834, 9.834], "HSE06": [9.825, 9.825, 9.825], "PBEsol": [9.788, 9.788, 9.788]}, "volume_per_atom_Å3": {"r²SCAN": 11.89, "HSE06": 11.85, "PBEsol": 11.72}, "bulk_modulus_GPa": {"r²SCAN": 182, "HSE06": 182, "PBEsol": 179}, "elastic_constants_in_r²SCAN_GPa": {"C11": 288, "C12": 129, "C44": 93}, "band_gap_eV": {"r²SCAN": 4.44, "HSE06": 5.71, "PBEsol": 3.86}, "gap_under_pressure_meV_per_GPa": {"r²SCAN": 8.3, "HSE06": 8.1, "PBEsol": 6.1}}, "lowest_form": {"charge": -3, "net_spin_μB": 0, "structure_in_r²SCAN": {"point_group_within_0.1_Å": "1", "in_words": "One B lies between the sites, with 3 O at 1.37 to 1.42 Å. A site of Sc, which in the perfect crystal has 6 neighbours at a mean 2.12 Å, is empty, with 6 O at 2.21 to 2.41 Å from its middle. A site of Sc, which in the perfect crystal has 6 neighbours at a mean 2.12 Å, is empty, with 3 O at 1.74 to 1.89 Å, 1 O at 2.23 Å and 2 O at 2.42 Å from its middle. The host's other largest moves are O by 0.44 Å, O by 0.40 Å, O by 0.31 Å and O by 0.31 Å.", "nearest_atoms_Å": ["B 0.10 0.11 -0.68", "O -0.08 -1.20 -0.33", "O 0.10 1.20 0.20", "O -0.04 0.58 -2.01", "O 2.34 -1.07 -2.33", "O 0.28 -1.15 2.79", "O -2.68 -1.63 2.51", "O -2.41 1.35 2.95", "O -2.88 1.07 -0.01", "O 2.94 1.36 0.15", "O 2.54 -1.58 0.58"]}, "Bader_charges_and_volumes_in_r²SCAN": "B +2.41 e and 1.7 Å³; the perfect host's O -1.40 e and 14.1 Å³; the perfect host's Sc +2.10 e and 8.6 Å³", "elastic_dipole_eV": {"r²SCAN": [12.8, 4.4, 6.8, 2.3, 1.0, 1.5], "HSE06": [14.3, 5.7, 8.4, 2.2, 1.1, 1.4], "PBEsol": [12.3, 4.8, 6.9, 2.2, 1.0, 1.3]}, "relaxation_volume_Å3": {"r²SCAN": 7.0, "HSE06": 8.3, "PBEsol": 7.1}, "relaxation_volume_with_the_Fermi_level_at_the_conduction_band_Å3": {"r²SCAN": 3.1, "HSE06": 4.4, "PBEsol": 4.2}}, "saddle": {"charge": -3, "net_spin_μB": 0, "structure_in_r²SCAN": {"point_group_within_0.1_Å": "1", "in_words": "One B lies between the sites, with 3 O at 1.36 to 1.40 Å. One Sc lies between the sites, with 3 O at 2.00 to 2.01 Å and 1 B at 2.72 Å. A site of Sc, which in the perfect crystal has 6 neighbours at a mean 2.12 Å, is empty, with 6 O at 2.15 to 2.47 Å from its middle. A site of Sc, which in the perfect crystal has 6 neighbours at a mean 2.12 Å, is empty, with 6 O at 2.05 to 2.39 Å from its middle. A site of Sc, which in the perfect crystal has 6 neighbours at a mean 2.12 Å, is empty, with 1 O at 1.50 Å, 2 O at 1.90 to 1.97 Å, 1 O at 2.22 Å and 2 O at 2.43 to 2.48 Å from its middle. The host's other largest moves are O by 0.63 Å, O by 0.35 Å, O by 0.33 Å and O by 0.32 Å.", "nearest_atoms_Å": ["Sc -1.16 -0.22 0.72", "B 0.84 1.03 -0.63", "O 0.63 -0.23 -0.17", "O 0.72 2.12 0.24", "O 0.67 1.44 -1.97", "O -2.09 -0.75 2.41", "O -2.06 1.50 0.20", "O 0.63 -0.35 2.67", "O -1.76 -0.51 -1.89", "O -2.04 -2.76 0.69", "O 2.92 -0.34 -2.20", "O 0.84 -3.28 0.31", "O -1.82 2.04 3.02", "O -2.22 -3.40 -2.23", "O 0.72 -3.02 -2.69", "O 3.52 2.08 0.26", "O 3.17 -0.88 0.70"]}, "Bader_charges_and_volumes_in_r²SCAN": "B +2.41 e and 1.6 Å³; Sc +2.08 e and 10.1 Å³", "elastic_dipole_eV": {"r²SCAN": [17.9, 3.6, -0.4, -2.2, -3.5, 1.0], "HSE06": [19.9, 6.0, 1.6, -2.4, -3.1, 0.8], "PBEsol": [17.0, 3.6, 0.1, -2.1, -3.3, 0.9]}, "relaxation_volume_Å3": {"r²SCAN": 6.2, "HSE06": 8.0, "PBEsol": 6.2}, "relaxation_volume_with_the_Fermi_level_at_the_conduction_band_Å3": {"r²SCAN": 2.2, "HSE06": 4.1, "PBEsol": 3.3}}, "hop": {"largest_moves_between_its_ends": "Sc by (0.6, 1.3, 1.3) Å", "barrier_eV": {"r²SCAN": 2.74, "HSE06": 2.83, "PBEsol": 2.61}, "migration_dipole_eV": {"r²SCAN": [9.9, -4.3, -8.3, -2.2, -3.5, 1.0], "HSE06": [10.5, -3.4, -7.8, -2.4, -3.1, 0.8], "PBEsol": [9.1, -4.3, -7.8, -2.1, -3.3, 0.9]}, "migration_volume_Å3": {"r²SCAN": -0.8, "HSE06": -0.2, "PBEsol": -0.9}, "slopes_of_the_barrier": {"meV_per_%_of_biaxial_strain": {"(0 0 1)": {"r²SCAN": -131, "HSE06": -139, "PBEsol": -120}, "(0 1 0)": {"r²SCAN": -55, "HSE06": -56, "PBEsol": -52}, "(1 0 0)": {"r²SCAN": 216, "HSE06": 204, "PBEsol": 205}}, "meV_per_%_of_strain_under_uniaxial_stress": {"[1 1 0]": {"r²SCAN": -62, "HSE06": -63, "PBEsol": -57}, "[1 -1 0]": {"r²SCAN": -37, "HSE06": -42, "PBEsol": -35}, "[1 0 -1]": {"r²SCAN": -65, "HSE06": -60, "PBEsol": -61}, "[1 0 1]": {"r²SCAN": 23, "HSE06": 17, "PBEsol": 21}, "[0 1 -1]": {"r²SCAN": 55, "HSE06": 48, "PBEsol": 52}, "[0 1 1]": {"r²SCAN": 109, "HSE06": 107, "PBEsol": 103}}}, "classical_rates_with_an_assumed_prefactor_of_1e13_per_s": {"at_400_°C": {"log10_of_hops_per_s": {"r²SCAN": -7.5, "HSE06": -8.2, "PBEsol": -6.5}, "factor_at_1_GPa_of_pressure": {"r²SCAN": 1.1, "HSE06": 1.0, "PBEsol": 1.1}, "range_of_the_methods_in_decades": 1.7}}}, "agreement_of_the_methods": "Each of the defect's volumes and slopes has 3 methods. Of the 14 that aren't close to zero, they agree on every sign, and their range is a median 14% of the largest size.", "series_in_r²SCAN": {"hydrostatic_pressure": {"volume_change_%": [-1.5, 0.0, 1.5], "pressure_GPa": [2.83, 0.0, -2.64], "lowest_form": {"mean_distance_from_B_to_its_3_nearest_O_Å": [1.392, 1.394, 1.395], "mean_distance_from_an_empty_site_of_Sc_to_its_neighbours_Å": [2.208, 2.228, 2.248]}, "saddle": {"mean_distance_from_B_to_its_3_nearest_O_Å": [1.386, 1.387, 1.388], "mean_distance_from_an_empty_site_of_Sc_to_its_neighbours_less_any_that_has_left_its_site_Å": [2.183, 2.205, 2.228]}, "barrier_eV": [2.716, 2.738, 2.743]}, "biaxial_strain_on_(0 0 1)_unless_another_is_named": {"strain_%": [-2.0, -1.0, 0.0, 1.0, 2.0], "stress_GPa": [-6.42, -3.11, 0.0, 2.92, 5.64], "volume_change_per_unit_strain": 1.1, "lowest_form": {"plane": ["(1 0 0)", "(1 0 0)", null, "(0 1 0)", "(0 1 0)"], "mean_distance_from_B_to_its_3_nearest_O_Å": [1.387, 1.391, 1.394, 1.393, 1.393], "mean_distance_from_an_empty_site_of_Sc_to_its_neighbours_Å": [2.2, 2.213, 2.228, 2.245, 2.263]}, "saddle": {"plane": ["(1 0 0)", "(1 0 0)", null, "(0 0 1)", "(0 0 1)"], "mean_distance_from_B_to_its_3_nearest_O_Å": [1.383, 1.385, 1.387, 1.387, 1.387], "mean_distance_from_an_empty_site_of_Sc_to_its_neighbours_less_any_that_has_left_its_site_Å": [2.171, 2.187, 2.205, 2.225, 2.245]}, "barrier_eV": [2.416, 2.592, 2.738, 2.642, 2.485]}, "uniaxial_stress_along_[1 1 0]_unless_another_is_named": {"strain_%": [-1.0, 0.0, 1.0], "stress_GPa": [-2.34, 0.0, 2.25], "volume_change_per_unit_strain": 0.42, "lowest_form": {"direction": ["[0 1 -1]", null, "[1 0 1]"], "mean_distance_from_B_to_its_3_nearest_O_Å": [1.393, 1.394, 1.394], "mean_distance_from_an_empty_site_of_Sc_to_its_neighbours_Å": [2.223, 2.228, 2.236]}, "saddle": {"direction": ["[0 1 1]", null, "[1 0 -1]"], "mean_distance_from_B_to_its_3_nearest_O_Å": [1.387, 1.387, 1.387], "mean_distance_from_an_empty_site_of_Sc_to_its_neighbours_less_any_that_has_left_its_site_Å": [2.199, 2.205, 2.207]}, "barrier_eV": [2.69, 2.738, 2.705]}}, "run_times": ["r²SCAN relaxation and search for lower states of the perfect supercell, in the DFT code (160 atoms): 311 s on 8 vCPUs (AMD EPYC).", "r²SCAN relaxation and search for lower states, in the DFT code (159 atoms): 371 s on 8 vCPUs (Intel Xeon).", "r²SCAN relaxations and searches for lower states under strain of the perfect supercell, in the DFT code, 8 runs (160 atoms): 413 to 1,122 s each on 8 vCPUs (AMD EPYC).", "r²SCAN relaxations and searches for lower states under strain, in the DFT code (159 atoms): 2,445 s on 8 vCPUs (Intel Xeon).", "r²SCAN saddle search and search for lower states, in the DFT code (159 atoms): 1,210 s on 8 vCPUs (Intel Xeon).", "r²SCAN saddle searches and searches for lower states under strain, in the DFT code (159 atoms): 1,799 s on 8 vCPUs (AMD EPYC).", "HSE06 relaxation and search for lower states of the perfect supercell, in the DFT code (160 atoms): 33 s on one H200.", "HSE06 relaxation and search for lower states, in the DFT code (159 atoms): 36 s on one H200.", "HSE06 saddle search and search for lower states, in the DFT code (159 atoms): 33 s on one H200.", "PBEsol relaxation and search for lower states of the perfect supercell, in the DFT code (160 atoms): 114 s on 8 vCPUs (AMD EPYC).", "PBEsol relaxation and search for lower states, in the DFT code (159 atoms): 102 s on 8 vCPUs (AMD EPYC).", "PBEsol saddle search and search for lower states, in the DFT code (159 atoms): 142 s on 8 vCPUs (Intel Xeon)."]}